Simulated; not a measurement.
{"formula": "Ag2CdCl4", "space_group": "I-42m", "property": "electric field gradients and quadrupole couplings", "method": {"name": "r²SCAN+rVV10", "program": "dft", "known_error": "In our tests on 74 crystals, 83 quadrupole couplings of various elements lay typically 10% from the measured ones, and within 25% four times in five, though small ones can be far off."}, "notes": ["The gradients are for atoms at rest. Vzz is the tensor's principal value of largest size. A coupling is the size of eQVzz/h, for the isotope's tabulated quadrupole moment Q (Stone, IAEA, INDC(NDS)-0833, 2021).", "The remaining notes are on the crystal's structure and ground state.", "r²SCAN+rVV10 puts Cu's and Ag's filled d levels too high, so such a compound's gap is typically 1 to 2 eV too narrow, and can close."], "values": {"sites": {"Ag": {"Vzz_1e21_V_per_m2": -4.62, "asymmetry": 0.0}, "Cd": {"Vzz_1e21_V_per_m2": -0.055, "asymmetry": 0.0}, "Cl": {"Vzz_1e21_V_per_m2": 7.63, "asymmetry": 0.52, "Vzz_axis": "at 15° to its shortest bond (to Cd)", "isotope": "35Cl", "quadrupole_coupling_size_MHz": 15.1, "highest_NQR_line_MHz": 7.87}}}, "structure": {"cell": {"a": 5.414, "c": 12.485}, "sites": [["Ag", "4d", 0, 0.5, 0.25], ["Cd", "2a", 0, 0, 0], ["Cl", "8i", 0.2675, 0.2675, 0.1124]], "relaxed_in": "r²SCAN+rVV10", "starting_structure": "a calculated one, made by putting other elements into a structure from the Materials Project or the Crystallography Open Database and relaxing it with the learned potential PET-OMat"}, "ground_state": {"method": "r²SCAN+rVV10", "program": "dft", "energy_above_hull_meV_per_atom": 101, "magnetic_order": "none"}, "notes_on_the_results": {"notes": ["By Löwdin's projections, Cl's p orbital along the axis of Vzz holds 1.82 electrons, and the two across it 1.91 each on average. These counts move charge from anions to cations, so they compare only between sites with like neighbours, and to about 0.03 electron. In our tests an imbalance of under 0.2 electron followed the gradient poorly."]}, "run_times": {"this_property": ["r²SCAN+rVV10 single point with electric field gradients (7 atoms, 200 k-points): 18 s on 4 vCPUs (Intel Xeon).", "r²SCAN+rVV10 single point (7 atoms, 200 k-points): 19 s on 4 vCPUs (Intel Xeon).", "Together these used 2.5 vCPU-minutes."]}}